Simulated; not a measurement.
{"formula": "Ba2SmInTe5", "space_group": "Cmc2_1", "property": "relaxed structure and ground state", "method": {"name": "LDA", "program": "our DFT code", "in_general": "The crystal is relaxed with density functional theory in our DFT code, a plane-wave PAW code, using LDA, the local density approximation, with spin. DFT starts from a learned potential's guess (PET-MAD or PET-OMat) where that lies near the starting structure, and from the starting structure too where the guess goes far. A few collinear magnetic orders are tried wherever a moment survives, and the relaxation keeps the starting symmetry unless such an order lowers it. All this is at 0 K, for perfectly ordered crystals, without zero-point energy, spin–orbit coupling, a Hubbard U or long-range dispersion forces.", "caveats": ["Sm's empty 4f level may really lie below the conduction band, and narrow the gap.", "Holding 4f in the core can leave false steps in formation energy against La and Lu, which keep it in the valence. We haven't measured them in LDA. A frozen 4f shell overstates the lanthanides' contraction. In our r²SCAN tests against measured cells, insulators' volumes were typically 2% too large with Pr or Nd and 1 to 2% too small with Dy to Tm, against 0.5% too large with Y, La or Lu.", "Spin–orbit coupling, which is left out, may narrow or close this gap. In our tests on 257 tellurides, pooled over methods from PBE and r²SCAN to hybrids and G₀W₀, it took 0.2 eV off the gap in the median, and up to 0.6.", "Its PAW files were made for PBE, and in tests two programs' LDA formation energies typically differed by 0.01 eV per atom, and by 0.02 in oxides.", "Our PAW files hold the 4f electrons of Sm in the core, as those of a trivalent ion, so its 4f moments and levels are left out unless a method treats that shell by name."]}, "notes": ["Sm is calculated as trivalent, with its 4f electrons held in the core, so their moment and levels are left out. Its PAW file is pslibrary's, regenerated by Quantum ESPRESSO 7.5's atomic code with an added f projector that was set by agreement with VASP.", "Holding 4f in the core can leave false steps in formation energy against La and Lu, which keep it in the valence. We haven't measured them in LDA. A frozen 4f shell overstates the lanthanides' contraction. In our r²SCAN tests against measured cells, insulators' volumes were typically 2% too large with Pr or Nd and 1 to 2% too small with Dy to Tm, against 0.5% too large with Y, La or Lu. Sm's empty 4f level may really lie below the conduction band, and narrow the gap."], "structure": {"cell": {"a": 4.491, "b": 19.835, "c": 13.771}, "sites": [["Ba", "4a", 0, 0.1181, 0], ["Ba", "4a", 0, 0.1296, 0.3678], ["Sm", "4a", 0, 0.2094, 0.6676], ["In", "4a", 0, 0.4441, 0.2446], ["Te", "4a", 0, 0.0476, 0.6235], ["Te", "4a", 0, 0.2917, 0.0188], ["Te", "4a", 0, 0.3103, 0.3251], ["Te", "4a", 0, 0.3598, 0.682], ["Te", "4a", 0, 0.4954, 0.9221]], "relaxed_in": "LDA", "starting_structure": "a measured one from the Crystallography Open Database", "before_relaxation": {"space_group": "Cmc2_1", "cell": {"a": 4.535, "b": 20.151, "c": 14.086}, "sites": [["Ba", "4a", 0, 0.1184, 0], ["Ba", "4a", 0, 0.1293, 0.3657], ["Sm", "4a", 0, 0.2089, 0.6646], ["In", "4a", 0, 0.444, 0.2475], ["Te", "4a", 0, 0.0476, 0.631], ["Te", "4a", 0, 0.2924, 0.0178], ["Te", "4a", 0, 0.3107, 0.3205], ["Te", "4a", 0, 0.3584, 0.6809], ["Te", "4a", 0, 0.496, 0.9199]]}}, "values": {"volume_Å3_per_atom": 34.08, "density_g_per_cm3": 6.38, "formation_energy_eV_per_atom": -1.321, "band_gap_eV": 0.55, "least_direct_gap_eV": 0.55, "magnetic_order_without_4f_moments": "none"}, "measured": ["Measured at 153 K: a = 4.535 Å, b = 20.151 Å and c = 14.086 Å (Yin et al., Inorganic Chemistry, 2012; COD 4330902). The relaxed volume is 4.7% smaller. In the measured cell, the relaxed fractional coordinates put every atom within 0.12 Å of its measured place."], "notes_on_the_results": {"notes": ["Relaxed Ba₂SmInTe₅: space group Cmc2_1, 18 atoms in the primitive cell, 34.08 Å³ per atom, 6.38 g/cm³", "Neighbours: Ba1 and Ba2 have 8 Te at 3.39 to 3.88 Å. Sm has 6 Te at 2.99 to 3.27 Å [SmTe₆ octahedron, angles 82 to 95°]. In has 4 Te (1 at 2.72, 2 at 2.80 and 1 at 2.88 Å) [InTe₄, with angles of 93, 106, 107 and 121°]. Te1 has 2 In at 2.80 Å (107° apart), 1 Sm at 3.27 Å and 2 Ba at 3.70 and 3.88 Å. Te2 has 2 Sm at 3.04 Å (95° apart) and 3 Ba (2 at 3.44 and 1 at 3.45 Å). Te3 has 1 In at 2.88 Å, 2 Sm at 3.15 Å and 3 Ba (2 at 3.59 and 1 at 3.63 Å). Te4 has 1 Sm at 2.99 Å and 4 Ba (2 at 3.39 and 2 at 3.41 Å). Te5 has 1 In at 2.72 Å and 4 Ba (2 at 3.43 and 2 at 3.48 Å). The shortest Sm–In distance is 3.93 Å.", "Formation energy: −1.321 eV per atom, from bcc Ba (space group Im-3m), rhombohedral Sm (space group R-3m), tetragonal In (space group I4/mmm) and trigonal Te (space group P3_121).", "Magnetism: no moments survive from a start with parallel spins. Sm's 4f moment is left out, since its 4f electrons are held in the core.", "Band gap (LDA): 0.55 eV, direct, at Γ. Spin–orbit coupling, which is left out, may narrow or close this gap. In our tests on 257 tellurides, pooled over methods from PBE and r²SCAN to hybrids and G₀W₀, it took 0.2 eV off the gap in the median, and up to 0.6."]}, "run_times": {"this_calculation": ["The learned potential PET-OMat, first guess at the structure, which DFT may not use (18 atoms): 9 s on 4 vCPUs (AMD EPYC).", "Our DFT code, LDA single point, 2 runs (18 atoms): 77 s (20 k-points, spin-polarised) and 78 s (80 k-points) on 4 vCPUs (AMD EPYC).", "Our DFT code, LDA relaxation (18 atoms, 40 k-points, 8 steps): 56 s on 16 vCPUs (AMD EPYC).", "Our DFT code, LDA single point with band energies (18 atoms, 80 k-points, bands at 66 k-points): 63 s on 16 vCPUs (AMD EPYC).", "Our DFT code, LDA single point with band energies (18 atoms, 80 k-points, bands at 16 k-points): 2.2 min on 4 vCPUs (AMD EPYC).", "Together these used 51 vCPU-minutes."]}}